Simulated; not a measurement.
{"formula": "Zr3O3N2", "space_group": "Cm", "property": "surface energy and band edges", "of": {"face": "(1 1 0)", "terminations": ["2 N, with N at 0.23 Å beneath it as cut", "ON, with O at 0.21 Å beneath it as cut"]}, "method": {"name": "r²SCAN on a slab", "program": "dft"}, "notes": ["The cut breaks 6.6 Zr–N (2.12 to 2.17 Å) and 3.3 Zr–O (2.10 to 2.13 Å) bonds per nm², for the two new faces together.", "The slab's two sides differ, so its energy and stress are their means, and any pair of numbers is in the order of the terminations.", "The slab is bare and stoichiometric. A learned potential (PET-OMat) chose its cut.", "The remaining notes are on the crystal's structure and ground state.", "The gap in r²SCAN is typically 20 to 30% too narrow, by our tests."], "caution": "Some of these results are doubtful; see the notes after them.", "structure": {"cell": {"a": 10.599, "b": 4.053, "c": 10.655, "beta": 90.39}, "sites": [["Zr", "2a", 0, 0, 0], ["Zr", "2a", 0.0025, 0, 0.3707], ["Zr", "2a", 0.0473, 0, 0.6823], ["Zr", "2a", 0.665, 0, 0.1903], ["Zr", "2a", 0.7147, 0, 0.4939], ["Zr", "2a", 0.7173, 0, 0.8711], ["O", "2a", 0.5504, 0, 0.0058], ["O", "2a", 0.6104, 0, 0.6866], ["O", "2a", 0.8093, 0, 0.046], ["O", "2a", 0.8124, 0, 0.3187], ["O", "2a", 0.8975, 0, 0.8155], ["O", "2a", 0.9018, 0, 0.5503], ["N", "2a", 0.0934, 0, 0.1785], ["N", "2a", 0.1531, 0, 0.8607], ["N", "2a", 0.1578, 0, 0.516], ["N", "2a", 0.5596, 0, 0.3595]], "relaxed_in": "r²SCAN", "starting_structure": "a calculated one from the Materials Project", "slab": {"atoms": 80, "thickness_A": 18.9, "surface_cell": {"a": 5.67, "b": 10.65, "gamma": 90.4}}}, "values": {"mean_surface_energy_J_per_m2": null, "ionisation_energy_eV": null, "electron_affinity_eV": null}, "ground_state": {"method": "r²SCAN", "program": "dft", "energy_above_hull_meV_per_atom": 3, "magnetic_order": "none"}, "notes_on_the_results": {"notes": ["As cut, the slab has an electric field inside, from a polar cut or from charge that passes between its sides, and it wasn't relaxed. Another termination of this face needn't have one. Such a field tilts a slab's levels, and makes its energy depend on its thickness. So its figures are unreliable, and none is given as a value."], "on_the_method": {"known_error": "None applies, since it gives no value."}}, "run_times": {"this_property": ["The learned potential PET-OMat, first guess at the structure, which DFT may not use (16 atoms): 10 s on 4 vCPUs (AMD EPYC).", "The learned potential PET-OMat, screening and relaxations of candidate slabs, 5 runs (at most 128 atoms): from 47 s (1 face) to 13 min (17 faces) on 16 vCPUs (AMD EPYC), summing to 21 min.", "r²SCAN relaxation in a fixed cell, 2 runs (4 k-points, cell with vacuum): 58 s (96 atoms, 7 steps) and 1.9 min (144 atoms, 6 steps) on 16 vCPUs (AMD EPYC).", "r²SCAN single point, 11 runs: from 19 s (32 atoms, 25 k-points, cell with vacuum) to 6.5 min (80 atoms, 70 k-points, cell with vacuum) on 16 vCPUs (AMD EPYC), summing to 19 min.", "r²SCAN single point, 5 runs (16 atoms): from 13 s (48 k-points) to 19 s (56 k-points) on 4 vCPUs (AMD EPYC), summing to 77 s.", "r²SCAN single point with band energies (144 atoms, 4 k-points, bands at 14 k-points, cell with vacuum): 3.0 min on 16 vCPUs (AMD EPYC).", "r²SCAN single point with band energies, 2 runs (16 atoms, bands at 1 k-point): 10 s (24 k-points) and 11 s (30 k-points) on 4 vCPUs (AMD EPYC).", "HSE06 single point with band energies (16 atoms, 24 k-points, bands at 4 k-points): 26 s on 16 vCPUs (AMD EPYC).", "HSE06 single point (96 atoms, 4 k-points, cell with vacuum): 38 min on 32 vCPUs (AMD EPYC).", "Together these used 33 vCPU-hours.", "These runs were for 5 cuts of its faces together."]}}